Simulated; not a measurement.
{"material": "amorphous Zn₆₆Ga₁₇Ge₁₇ oxide", "nominal_atomic_percent": {"Ga": 7.54, "Ge": 7.54, "O": 55.65, "Zn": 29.27}, "how_its_cells_were_made": "The learned potential PET-MAD-S 1.6 cooled 6 melts of about 100 atoms (starting temperature 2600 to 3600 K) at 56 to 80 K/ps, with its pressure corrected to DFT's, to 45% of their starting temperature, and then to 300 K in a few ps. VASP, in r²SCAN+rVV10 without spin, then relaxed each glass's atoms and volume at 0 K. Springs kept the hot anions from pairing. So fast a quench leaves more disorder than a real glass has, and the composition may really crystallise or unmix.", "cell": "Number 1 of 6. One cell's values scatter about the glass's.", "atoms_in_the_cell": {"Ga": 8, "Ge": 7, "O": 55, "Zn": 29}, "structure": {"method": "A learned potential's quench, last relaxed in r²SCAN+rVV10 by our DFT code.", "cubic_cell_side_angstrom": 10.596, "positions_angstrom": {"Ga": [[9.71, 6.16, 5.35], [6.75, 9.62, 6.18], [7.31, 0.65, 0.93], [4.11, 0.86, 6.51], [8.05, 3.18, 9.69], [8.28, 6.51, 2.72], [1.74, 0.43, 4.88], [9.19, 7.77, 7.92]], "Ge": [[7.6, 9.61, 3.16], [5.45, 6.74, 5.08], [2.45, 5.78, 5.12], [4.64, 2.45, 0.9], [3.73, 9.75, 9.3], [10.13, 9.22, 5.11], [0.87, 0.29, 10.3]], "O": [[6.0, 0.7, 5.93], [8.56, 7.54, 9.65], [2.79, 6.89, 6.42], [4.8, 9.02, 10.45], [1.48, 6.4, 3.78], [4.73, 10.5, 8.05], [2.78, 8.46, 8.59], [6.28, 0.23, 2.76], [4.48, 2.51, 7.45], [2.14, 6.95, 0.77], [8.04, 2.57, 3.7], [7.64, 5.35, 1.34], [8.54, 6.46, 6.78], [1.5, 9.08, 5.13], [7.75, 1.75, 8.45], [5.29, 3.31, 4.38], [8.13, 9.83, 4.85], [5.32, 5.79, 6.55], [0.37, 7.09, 8.35], [10.17, 9.09, 6.87], [2.79, 4.05, 5.36], [7.69, 9.93, 10.32], [7.24, 8.06, 2.52], [2.89, 5.37, 8.84], [10.43, 0.57, 8.88], [10.07, 2.23, 6.08], [3.46, 8.99, 2.51], [0.61, 5.3, 6.02], [0.6, 1.69, 0.69], [5.62, 8.43, 5.34], [1.23, 3.32, 8.4], [5.63, 1.26, 0.06], [5.73, 3.46, 1.78], [0.43, 9.3, 0.23], [9.68, 7.73, 4.36], [2.6, 0.38, 9.89], [4.63, 5.95, 1.18], [8.73, 10.37, 2.07], [4.02, 6.24, 4.14], [9.73, 6.99, 1.55], [1.31, 2.2, 3.94], [3.62, 0.7, 4.62], [6.6, 5.93, 3.98], [6.6, 4.19, 9.27], [10.55, 0.1, 4.25], [5.84, 6.79, 8.96], [9.5, 4.3, 9.64], [3.57, 1.78, 2.16], [7.23, 3.93, 6.46], [1.32, 4.3, 1.24], [8.21, 2.23, 0.66], [9.12, 5.22, 3.87], [3.62, 3.31, 10.42], [7.61, 9.17, 7.71], [2.18, 0.83, 6.66]], "Zn": [[7.57, 4.3, 4.64], [8.42, 2.57, 6.84], [6.03, 5.53, 10.55], [8.6, 10.58, 8.71], [1.3, 7.76, 9.91], [5.15, 5.03, 2.82], [3.49, 2.68, 4.06], [0.82, 6.07, 1.96], [2.96, 5.2, 0.26], [6.37, 1.68, 4.27], [3.95, 7.77, 1.13], [5.78, 1.61, 8.67], [6.99, 5.55, 7.77], [1.65, 2.56, 2.04], [0.88, 3.44, 5.48], [5.22, 3.84, 6.25], [0.51, 3.41, 10.26], [4.29, 10.57, 2.87], [0.71, 1.65, 7.58], [1.55, 8.3, 7.04], [4.07, 6.68, 8.06], [1.07, 5.31, 8.01], [7.71, 3.52, 1.99], [3.18, 3.45, 8.52], [9.69, 1.75, 4.07], [9.05, 5.92, 10.57], [2.31, 8.12, 3.62], [6.62, 8.46, 9.52], [9.18, 8.78, 0.7]]}}, "density": {"method": "The volume that VASP's r²SCAN+rVV10 gave after the learned potential's quench.", "known_error": "It was 4% from the measured density (root mean square) in 45 oxide glasses and dense films.", "g_per_cm3": 5.36}, "thermal_conductivity": {"method": "Calculated by the harmonic theory of Allen and Feldman, in r²SCAN+rVV10 without spin, by our plane-wave PAW DFT code. That relaxed the cell's atoms again at its volume, to 0.003 eV/Å, and found its force constants by perturbation theory, at 500 eV and Γ. They were interpolated to 4×4×4 wavevectors, with the long-ranged forces of the Born charges. A mode's diffusivity sums its couplings to the others by the heat flux, and we gave that sum's delta function a Gaussian's standard deviation of 1 meV, which is four spacings of the lower half of the modes. The modes have Bose–Einstein statistics, and the structure is frozen at every temperature. Anharmonicity, the long free paths of sound waves, any electrons' heat and a film's interfaces are left out.", "known_error": "It usually reads low, and it failed its check on films. For about 55 bulk oxide glasses at room temperature, it gave a median 0.8 of the measured value, and 0.65 to 1.1 for eight in ten. About a quarter of those were measured as diffusivities, which we multiplied by our own heat capacities. For 19 oxide and nitride films the median was 0.8 too, but that range was 0.5 to 1.6, and it predicted the changes between one laboratory's films no better than assuming none. In–Zn and In–Ga–Zn oxides read 0.45 to 0.75, and no oxide of Hf or Zr could be checked. Other temperatures are nearly unchecked, and the cold values can be much lower still, as Si₃N₄'s was at 100 K.", "at_300_k_w_per_m_k": 0.773, "along_x_y_and_z_at_300_k_w_per_m_k": [0.772, 0.834, 0.715], "by_temperature_w_per_m_k": {"100 K": 0.459, "150 K": 0.593, "200 K": 0.679, "250 K": 0.735, "300 K": 0.773, "400 K": 0.819, "500 K": 0.844, "600 K": 0.858}}, "dielectric_response": {"method": "Perturbation theory in r²SCAN+rVV10 by our DFT code, on a shifted 2×2×2 mesh, with the ions' part from the harmonic modes at Γ. One soft mode can dominate that part in a cell.", "known_error": "These weren't themselves checked against measurements. In 356 oxide cells both constants were a median 2% above those of a method in VASP, whose static constant erred by about 25% against measured oxides. That one was 1.6 to 1.8 times too high for five of nine films with much La or Zr, and only 0.4 to 0.6 of the four highest measured constants, those of Nb₂O₅, SrTa₂O₆, LaLuO₃ and a bismuth borate.", "electronic_dielectric_constant": 3.84, "static_dielectric_constant": 15.1, "mean_born_charges_e": {"Ga": 2.94, "Ge": 3.33, "O": -1.96, "Zn": 2.11}}, "run_times": ["r²SCAN+rVV10 relaxation, perturbation theory with a field and Allen–Feldman sums in our DFT code (99 atoms): 542 s on 16 vCPUs (AMD EPYC)."]}